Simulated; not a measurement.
{"formula": "LiIn3Cl4", "space_group": "Pmn2_1", "property": "relaxed structure and formation energy", "method": {"name": "r²SCAN+rVV10", "program": "dft", "known_error": "On layered crystals in our tests, it missed measured formation enthalpies by 0.08 eV per atom and volumes by 1.9% on average. Its competing phases and elements may have used any of our builds. Put on one zero, their energies agreed within 0.13 meV per atom in nine of ten, but about one magnetic run in fifty ended in another state."}, "notes": ["A learned potential took the relaxation's first steps, and DFT finished it. No distortion of lower symmetry was looked for, except any that an order of spins or orbitals brings, so the crystal may be unstable against one.", "The hull is built from a list of measured and predicted phases of these elements, in the same method. Most of those were relaxed by a learned potential and then loosely by DFT, which in a few left the potential's cell as it was.", "A label such as In1 counts that element's sites, in the structure's order.", "The formation energy is relative to bcc Li, fcc In and Cl₂ molecules.", "Our list of phases has no other structure of this formula, so none was compared.", "The gap of a halide in r²SCAN+rVV10 is typically 25 to 35% too narrow, by our tests."], "caution": "Some of these results are doubtful; see the notes after them.", "values": {"formation_energy_eV_per_atom": -1.248, "energy_above_hull_meV_per_atom": 41, "cohesive_energy_eV_per_atom": 3.1, "band_gap_eV": 1.5, "gap_is_direct": false, "least_direct_gap_eV": 1.6, "density_g_per_cm3": 3.9, "volume_Å3_per_atom": 26.26, "magnetic_order": "none", "dimensions_of_bonding": 2, "is_polar": true, "nearest_neighbours_Å": {"Li–Cl": 2.33, "In–Cl": 2.76}, "neighbours": {"Li": "4 Cl (1 at 2.33, 2 at 2.34 and 1 at 2.43 Å) [LiCl₄, with angles of 93, 99, 118 and 120°]", "In1": "2 Cl at 2.76 and 2.85 Å (76° apart) and 2 In at 3.40 Å [4 more Cl at 3.54 to 3.60 Å]", "In2": "4 Cl at 2.83 to 3.00 Å and 1 In at 3.40 Å [InCl₄, all to one side, with angles of 77 to 156°]", "Cl1": "1 Li at 2.33 Å and 3 In (1 at 2.76 and 2 at 2.93 Å)", "Cl2": "1 Li at 2.43 Å and 3 In (1 at 2.85 and 2 at 3.00 Å)", "Cl3": "1 Li at 2.34 Å and 2 In at 2.83 and 2.85 Å"}, "shortest_distances_of_other_pairs_Å": {"Li–In": 3.7}, "lowest_mixture_of_other_formulas": [{"formula": "In7Cl9", "space_group": "Pa-3", "share_of_atoms": 0.667, "formation_energy_eV_per_atom": -1.137, "structure_is_from": "the Materials Project"}, {"formula": "LiCl", "space_group": "Fm-3m", "share_of_atoms": 0.25, "formation_energy_eV_per_atom": -2.126, "structure_is_from": "the Materials Project"}, {"formula": "In", "share_of_atoms": 0.083}], "energy_above_that_mixture_meV_per_atom": 41}, "structure": {"cell": {"a": 10.975, "b": 5.981, "c": 6.4}, "sites": [["Li", "2a", 0, 0.0498, 0], ["In", "2a", 0, 0.7152, 0.5135], ["In", "4b", 0.2341, 0.3462, 0.4634], ["Cl", "2a", 0, 0.1442, 0.3526], ["Cl", "2a", 0, 0.6508, 1.0725], ["Cl", "4b", 0.1845, 0.0742, 0.8184]], "relaxed_in": "r²SCAN+rVV10", "before_relaxation": {"source": "a calculated one from the Alexandria database", "space_group": "Pmn2_1", "cell": {"a": 11.745, "b": 6.595, "c": 6.063}, "sites": [["Li", "2a", 0, 0.0423, 0], ["In", "2a", 0, 0.6126, 0.4409], ["In", "4b", 0.225, 0.2581, 0.4324], ["Cl", "2a", 0, 0.0428, 0.4044], ["Cl", "2a", 0, 0.6877, 0.926], ["Cl", "4b", 0.1925, 0.1514, 0.9291]]}}, "notes_on_the_results": {"notes": ["The crystal's relaxation moved far from the starting structure.", "Through its 4 Cl, Li shares edges with 3 In, and corners with 4 In. Through its 2 Cl, In1 shares an edge with 1 Li, and corners with 4 In (In–Cl–In 103 to 107°). Through its 4 Cl, In2 shares an edge with 1 Li, and corners with 2 Li and 6 In (In–Cl–In 103 to 153°).", "The strongest bonds, judged by their lengths, form layers, and the shortest contact between those is In–In at 3.40 Å.", "No moments survive from a start with parallel spins.", "The band gap is indirect, from the zone-boundary point k = (0.5, 0, 0) to Γ. At their nearest, the two edges' k-points lie 0.29 Å⁻¹ apart. The least direct gap lies at Γ. Here k is in the reciprocal axes of the conventional cell."]}, "run_times": {"relaxation_and_ground_state": ["The learned potential PET-MAD, first guess at the structure, which DFT may not use (16 atoms): 9 s on 4 vCPUs (Intel Xeon).", "r²SCAN+rVV10 single point (16 atoms, 24 k-points, spin-polarised): 25 s on 4 vCPUs (Intel Xeon).", "r²SCAN+rVV10 relaxation, 3 runs (16 atoms): from 11 s (24 k-points, 6 steps) to 45 s (24 k-points, 17 steps) on 16 vCPUs (Intel Xeon), summing to 71 s.", "r²SCAN+rVV10 single point with band energies, 2 runs (16 atoms, 24 k-points): 9 s (bands at 22 k-points) and 19 s (bands at 56 k-points) on 16 vCPUs (Intel Xeon).", "r²SCAN+rVV10 single point with band energies, 2 runs (16 atoms, 24 k-points): 19 s (bands at 5 k-points) and 20 s (bands at 6 k-points) on 4 vCPUs (Intel Xeon).", "Together these used 31 vCPU-minutes."]}}